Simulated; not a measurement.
{"formula": "Cs2SnS14", "space_group": "P2_1/c", "property": "electric field gradients and quadrupole couplings", "method": {"name": "r²SCAN+rVV10", "program": "dft", "known_error": "In our tests on 74 crystals, 83 quadrupole couplings of various elements lay typically 10% from the measured ones, and within 25% four times in five, though small ones can be far off."}, "notes": ["The gradients are for atoms at rest. Vzz is the tensor's principal value of largest size. A coupling is the size of eQVzz/h, for the isotope's tabulated quadrupole moment Q (Stone, IAEA, INDC(NDS)-0833, 2021). A site's number counts its element's sites in the structure's order.", "Spin–orbit coupling is left out, which can move the gradients at and beside Sn. In our tests it moved some heavy elements' by next to nothing, and Bi's in Bi₂Se₃ by over half.", "The remaining notes are on the crystal's structure and ground state.", "The gap in r²SCAN+rVV10 is typically 20 to 30% too narrow, by our tests."], "caution": "Some of these results are doubtful; see the notes after them.", "structure": {"cell": {"a": 6.951, "b": 18.612, "c": 15.176, "beta": 107.34}, "sites": [["Cs", "4e", 0.0581, 0.1995, 0.4771], ["Cs", "4e", 0.2942, 0.5477, 0.6657], ["Sn", "4e", 0.3713, 0.675, 0.3294], ["S", "4e", 0.0042, 0.2189, 0.2273], ["S", "4e", 0.0107, 0.6713, 0.7609], ["S", "4e", 0.0363, 0.5242, 0.1936], ["S", "4e", 0.2061, 0.5492, 0.3242], ["S", "4e", 0.2131, 0.0384, 0.6357], ["S", "4e", 0.2593, 0.6425, 0.8693], ["S", "4e", 0.2562, 0.135, 0.0984], ["S", "4e", 0.2707, 0.0867, 0.9783], ["S", "4e", 0.3136, 0.6725, 0.4915], ["S", "4e", 0.3132, 0.5301, 0.0517], ["S", "4e", 0.3987, 0.1667, 0.9191], ["S", "4e", 0.4379, 0.6826, 0.1704], ["S", "4e", 0.4504, 0.0893, 0.3645], ["S", "4e", 0.4897, 0.6926, 0.8354]], "relaxed_in": "r²SCAN+rVV10", "starting_structure": "a calculated one from the Materials Project"}, "values": {"sites": {"Cs1": {"Vzz_1e21_V_per_m2": -5.99, "asymmetry": 0.41, "isotope": "133Cs", "quadrupole_coupling_size_MHz": 0.497, "highest_NQR_line_MHz": 0.105}, "Cs2": {"Vzz_1e21_V_per_m2": -3.19, "asymmetry": 0.41, "isotope": "133Cs", "quadrupole_coupling_size_MHz": 0.264, "highest_NQR_line_MHz": 0.056}, "Sn": {"Vzz_1e21_V_per_m2": -1.39, "asymmetry": 0.98}, "S1": {"Vzz_1e21_V_per_m2": 23.5, "asymmetry": 0.78, "Vzz_axis": "towards a neighbouring S", "isotope": "33S", "quadrupole_coupling_size_MHz": 39.4, "highest_NQR_line_MHz": 21.6}, "S2": {"Vzz_1e21_V_per_m2": -27.3, "asymmetry": 0.53, "Vzz_axis": "at 89° to its shortest bond (to S)", "isotope": "33S", "quadrupole_coupling_size_MHz": 45.8, "highest_NQR_line_MHz": 23.9}, "S3": {"Vzz_1e21_V_per_m2": -25.9, "asymmetry": 0.59, "Vzz_axis": "at 87° to its shortest bond (to S)", "isotope": "33S", "quadrupole_coupling_size_MHz": 43.5, "highest_NQR_line_MHz": 23.0}, "S4": {"Vzz_1e21_V_per_m2": 22.9, "asymmetry": 0.57, "Vzz_axis": "towards a neighbouring S", "isotope": "33S", "quadrupole_coupling_size_MHz": 38.4, "highest_NQR_line_MHz": 20.2}, "S5": {"Vzz_1e21_V_per_m2": -25.4, "asymmetry": 0.55, "Vzz_axis": "at 87° to its shortest bond (to S)", "isotope": "33S", "quadrupole_coupling_size_MHz": 42.6, "highest_NQR_line_MHz": 22.3}, "S6": {"Vzz_1e21_V_per_m2": -27.9, "asymmetry": 0.5, "Vzz_axis": "at 90° to its shortest bond (to S)", "isotope": "33S", "quadrupole_coupling_size_MHz": 46.8, "highest_NQR_line_MHz": 24.4}, "S7": {"Vzz_1e21_V_per_m2": 21.9, "asymmetry": 0.85, "Vzz_axis": "towards a neighbouring S", "isotope": "33S", "quadrupole_coupling_size_MHz": 36.7, "highest_NQR_line_MHz": 20.4}, "S8": {"Vzz_1e21_V_per_m2": -27.4, "asymmetry": 0.51, "Vzz_axis": "at 89° to its shortest bond (to S)", "isotope": "33S", "quadrupole_coupling_size_MHz": 45.9, "highest_NQR_line_MHz": 23.9}, "S9": {"Vzz_1e21_V_per_m2": 23.1, "asymmetry": 0.79, "Vzz_axis": "towards a neighbouring S", "isotope": "33S", "quadrupole_coupling_size_MHz": 38.7, "highest_NQR_line_MHz": 21.3}, "S10": {"Vzz_1e21_V_per_m2": -26.0, "asymmetry": 0.57, "Vzz_axis": "at 89° to its shortest bond (to S)", "isotope": "33S", "quadrupole_coupling_size_MHz": 43.7, "highest_NQR_line_MHz": 23.0}, "S11": {"Vzz_1e21_V_per_m2": -27.9, "asymmetry": 0.5, "Vzz_axis": "at 89° to its shortest bond (to S)", "isotope": "33S", "quadrupole_coupling_size_MHz": 46.8, "highest_NQR_line_MHz": 24.3}, "S12": {"Vzz_1e21_V_per_m2": 23.1, "asymmetry": 0.6, "Vzz_axis": "towards a neighbouring S", "isotope": "33S", "quadrupole_coupling_size_MHz": 38.8, "highest_NQR_line_MHz": 20.5}, "S13": {"Vzz_1e21_V_per_m2": -25.9, "asymmetry": 0.58, "Vzz_axis": "at 87° to its shortest bond (to S)", "isotope": "33S", "quadrupole_coupling_size_MHz": 43.5, "highest_NQR_line_MHz": 22.9}, "S14": {"Vzz_1e21_V_per_m2": 22.0, "asymmetry": 0.76, "Vzz_axis": "towards a neighbouring S", "isotope": "33S", "quadrupole_coupling_size_MHz": 36.9, "highest_NQR_line_MHz": 20.2}}}, "ground_state": {"method": "r²SCAN+rVV10", "program": "dft", "energy_above_hull_meV_per_atom": 0, "magnetic_order": "none"}, "notes_on_the_results": {"notes": ["By Löwdin's projections, S11's p orbital along the axis of Vzz holds 1.81 electrons, and the two across it 1.13 each on average; S6's p orbital along the axis of Vzz holds 1.83 electrons, and the two across it 1.13 each on average; S8's p orbital along the axis of Vzz holds 1.84 electrons, and the two across it 1.14 each on average. These counts move charge from anions to cations, so they compare only between sites with like neighbours, and to about 0.03 electron. In our tests such counts followed large changes of a gradient, but not always those of about 10%.", "Where the asymmetry is near 1, Vzz's sign and axis say little."]}, "run_times": {"this_property": ["r²SCAN+rVV10 single point with electric field gradients (68 atoms, 24 k-points): 95 s on 16 vCPUs (Intel Xeon).", "r²SCAN+rVV10 single point (68 atoms, 24 k-points): 3.1 min on 16 vCPUs (Intel Xeon).", "Together these used 74 vCPU-minutes."]}}